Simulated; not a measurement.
{"step": "Ru(PF3)5* → Ru(PF3)4* + PF3*", "covered_by": "N*, 6 in the cell, or 3.8 a nm²", "face": "Ru(0001)", "about": "Part of a network of reactions for the thermal atomic layer deposition of Ru on itself. The slab was cut from the crystal at rev-vdW-DF2's lattice (a = 2.711, c = 4.276 Å), and is 6.4 Å thick, with its lowest 50% of atoms held. In rev-vdW-DF2's tests of this slab with Cl, CO and an adatom, a finer k-mesh than the energies' moved an energy of adsorption by up to 0.01 eV (0.5%), a wider cell (where the site was the same) by 0.01 eV (0.6%), and more held layers by 0.07 eV (3.3%), where the percentages are of those energies' mean size.", "method": "Plane-wave PAW DFT in our DFT code. rev-vdW-DF2 made the structures and vibrations, from starts that learned potentials proposed, and r²SCAN+rVV10, optB88-vdW and RPBE are single points on those structures. optB88-vdW is close kin to rev-vdW-DF2, so their agreement shows little. RPBE has no dispersion, so it binds large fragments too weakly, to the slab and to each other. A star marks what is adsorbed. Energies are electronic, with no zero-point energy unless they say so. PET-MAD ran with D3 dispersion. The slab is Ru100, with its lowest 50 atoms held, in a cell of 1.59 nm² by 27.5 Å, with a dipole correction. Its k-mesh is 2×2 shifted for structures and 3×3 shifted for energies, which are extrapolated from a Gaussian smearing of 0.2 eV. Each energy had a search for lower electronic states. rev-vdW-DF2's also tested for a magnet, and the other methods have spin only where it found one. In a bond or a structure the slab's atoms are marked (s) and the layer's (l), and z is from the slab's highest atom under the layer alone. Atoms count as bonded within 1.22 times the sum of their covalent radii plus 0.1 Å, and hollows of different stacking aren't told apart. Wavenumbers are with the slab held still, so by the reduced mass the stretch of a bond to one of its atoms is too low, by up to about half where that atom is much the lighter. The layer is held still too, so the stretch of a heavy atom's bond to one of its light atoms can be several times too low. The layer's copies are spectators, and whatever the equation names is added to them. Every structure has that same count, which stay whole on the slab but are arranged anew, and its energy is taken against the layer alone, as its own search arranged it, which needn't be the lowest way. What is added can squeeze the spectators into the rest of a small cell, which can cost more than on a wide face at this coverage. Only a metal atom that is added, bare or in a complex, may bond to spectators, and not if one of its ligands is their like. Any other bond to one counts as another species, and so as another step. Whether such a layer would form, or last at a process's temperature, isn't tested here. Each reactant and product is at its lowest found, in a cell of its own with the whole layer. But Ru(PF3)5* was sought by landing the free molecule, so a lower form may lie behind a barrier. A path may pass through such a form, and the values still count from the given one.", "the_layer_alone_in_rev-vdW-DF2": {"copies_by_their_bonds": {"N to 3 Ru": 6}}, "search": "The learned potential PET-MAD began 18 scans and 40 guesses with the bonds half made, tried tops in 96 further arrangements of the spectators, and refined the lowest. DFT tried 3 of its lowest paths, and a lower one may exist. Moves between sites, of the spectators too, are taken to be faster than the step.", "known_errors": ["Against 15 barriers of small molecules on Ru, Rh, Ir and NiAl, derived from measurements (three are those of functionals that match molecular beams, one of them RPBE), the mean absolute error was 0.41 eV (46% of the mean size) in rev-vdW-DF2, 0.50 (55%) in r²SCAN+rVV10, 0.35 (39%) in optB88-vdW and 0.16 (18%) in RPBE. On average rev-vdW-DF2 put the 7 from the gas 0.56 eV (77%) too low, the 5 splittings on the surface 0.29 eV (31%) too low and the 3 recombinations 0.28 eV (22%) too high. In rev-vdW-DF2, 29 differences between them of over 0.2 eV (0.87 on average) were 58% off, and 86% had the right sign. So rev-vdW-DF2 missed our pass mark (0.2 eV and 25%, with differences under 50% off and 85% right in sign). RPBE met it. Trends between faces are barely tested. No measured case had a halogen, a precursor or a large ligand, or was on Mo or a silicide.", "In all 26 whole reactions that were checked against tabulated enthalpies (of metal halides, carbonyls and RuO₄), all four methods put the way from the gaseous precursor to the film too far uphill, by a mean 1.6 to 1.9 eV a molecule (47% to 57% of the mean size). Their spread doesn't show this error, and how it's shared among the steps is unknown.", "That check is of clean faces. Among spectators only two values were checked, water's binding among O on Ru and CO's barrier to burning among O on Rh (with 0.44 of a layer, against the measured 0.5), and the mean absolute error was 0.18 eV (20% of the mean size) in rev-vdW-DF2, 0.33 (37%) in r²SCAN+rVV10, 0.18 (21%) in optB88-vdW and 0.27 (30%) in RPBE. These are too few for a pass.", "A lower arrangement may exist. A fragment that is no step's reactant has seldom had such a start.", "Of 161 random states and tops on covered faces, a search twice as long from another seed found one lower by over 0.1 eV for 29 (18%), by 1.12 eV at most, and only a higher one for 25. It found one for 1 of the 2 that had none.", "In 14 random cases with no spin in the narrower cells, VASP's r²SCAN+rVV10 gave the saddles' heights over their two ends within 0.008 eV of this program's on average (1.0% of their mean size), and 0.04 eV at worst."], "outcome": "The top is a saddle that was converged on DFT's forces, with a negative curvature along its mode. DFT relaxations from its two sides gave the structures before and after it. Those could stop at 0.05 eV/Å, so either may be a shelf and no true minimum.", "top_above_the_reactants_eV": {"covered": {"rev-vdW-DF2": 1.11, "r²SCAN+rVV10": 0.95, "optB88-vdW": 1.07, "RPBE": 2.68, "range": "1.73 eV, 119% of their mean size (0.16 eV without RPBE)"}, "clean": {"rev-vdW-DF2": 0.44, "r²SCAN+rVV10": 0.15, "optB88-vdW": 0.4, "RPBE": 1.64}}, "top_above_the_free_molecule_eV": {"covered": {"rev-vdW-DF2": 0.48, "r²SCAN+rVV10": 0.02, "optB88-vdW": 0.18, "RPBE": 3.09, "range": "3.07 eV, 326% of their mean size (0.46 eV without RPBE)", "signs": "too near zero to tell"}, "clean": {"rev-vdW-DF2": -0.07, "r²SCAN+rVV10": -0.64, "optB88-vdW": -0.34, "RPBE": 2.06}}, "top_above_the_products_eV": {"covered": {"rev-vdW-DF2": 3.2, "r²SCAN+rVV10": 3.57, "optB88-vdW": 2.97, "RPBE": 2.96, "range": "0.61 eV, 19% of their mean size (0.60 eV without RPBE)"}, "clean": {"rev-vdW-DF2": 3.29, "r²SCAN+rVV10": 3.59, "optB88-vdW": 3.07, "RPBE": 2.79}}, "reaction_energy_eV": {"covered": {"rev-vdW-DF2": -2.09, "r²SCAN+rVV10": -2.62, "optB88-vdW": -1.9, "RPBE": -0.27, "range": "2.35 eV, 137% of their mean size (0.72 eV without RPBE)", "signs": "agree"}, "clean": {"rev-vdW-DF2": -2.85, "r²SCAN+rVV10": -3.44, "optB88-vdW": -2.67, "RPBE": -1.14}}, "rise_of_the_top_from_the_clean_face_eV": {"rev-vdW-DF2": 0.55, "r²SCAN+rVV10": 0.66, "optB88-vdW": 0.52, "RPBE": 1.03, "range": "0.51 eV, 74% of their mean size (0.14 eV without RPBE)", "signs": "agree"}, "rates": {"about": "By transition-state theory, at kT/h over the highest in free energy of the top and the two sides, with no tunnelling, diffusion or count of equivalent paths. Where two fragments meet, a constant is per site, and is to be multiplied by both coverages. The adsorbate's atoms vibrate harmonically on a rigid slab, with imaginary modes and those under 50 cm⁻¹ raised to that, which understates the entropy of what is loosely bound. They leave out the layer's own vibrations and the entropy of its arrangements.", "°C": [200, 300, 400], "forward": {"rev-vdW-DF2_zero_point_change_to_the_top_eV": -0.08, "rev-vdW-DF2_prefactor_over_the_top_at_300_°C_per_s": "1.7e+12", "log10_rate_constant_per_s": {"rev-vdW-DF2": [1.2, 3.2, 4.6], "r²SCAN+rVV10": [2.9, 4.6, 5.8], "optB88-vdW": [1.6, 3.5, 4.9], "RPBE": [-15.6, -10.6, -7.2], "range": [18.5, 15.2, 13.0], "range_without_RPBE": [1.7, 1.4, 1.2]}}, "backward": {"rev-vdW-DF2_zero_point_change_to_the_top_eV": -0.05, "rev-vdW-DF2_prefactor_over_the_top_at_300_°C_per_s": "4.1e+13", "log10_rate_constant_per_s": {"rev-vdW-DF2": [-20.0, -14.1, -9.9], "r²SCAN+rVV10": [-23.9, -17.3, -12.7], "optB88-vdW": [-17.6, -12.1, -8.2], "RPBE": [-17.4, -11.9, -8.1], "range": [6.5, 5.4, 4.6], "range_without_RPBE": [6.3, 5.2, 4.5]}}, "from_the_gas": {"about": "Of an ideal gas that is trapped at every collision, and then either leaves or takes this step, on 15 sites a nm². It assumes a free way to where the path begins, which may be a ready hole in the layer, so the real chance may be orders of magnitude lower.", "collisions_per_site_and_s_at_10_Pa": [3500.0, 3200.0, 2900.0], "log10_chance_per_collision_if_the_way_in_is_free": {"rev-vdW-DF2": [-10.7, -9.6, -8.9], "r²SCAN+rVV10": [-5.7, -5.6, -5.4], "optB88-vdW": [-7.4, -7.0, -6.6], "RPBE": [-38.5, -32.6, -28.4], "range": [32.8, 27.0, 23.0], "range_without_RPBE": [5.0, 4.0, 3.5]}}}, "in_rev-vdW-DF2": {"apart": {"Ru(PF3)5*": "no bond to the slab", "Ru(PF3)4*": "Ru to 2 Ru; P to 1 Ru (×2); F to 1 Ru", "PF3*": "P to 1 Ru"}, "along_the_path": {"before": {"eV_against_the_top_on_the_structures_mesh": -0.63, "parting_Ru1–P11_Å": 2.25, "bonded": "P to 1 Ru; F to 1 Ru"}, "top": {"eV_against_the_top_on_the_structures_mesh": 0.0, "parting_Ru1–P11_Å": 3.05, "bonded": "Ru to 2 Ru; P to 1 Ru"}, "after": {"eV_against_the_top_on_the_structures_mesh": -1.76, "parting_Ru1–P11_Å": 5.72, "bonded": "Ru to 3 Ru; P to 3 Ru"}}, "at_the_top": {"bonds_to_the_slab_Å": {"Ru1–Ru(s)": [3.02, 3.14], "P7–Ru(s)": [2.34]}, "own_bonds_Å": {"Ru1–P3": 2.26, "F2–P3": 1.57, "P3–F4": 1.59, "P3–F5": 1.59, "Ru1–P7": 2.48, "F6–P7": 1.65, "P7–F8": 1.64, "P7–F9": 1.66, "F10–P11": 1.57, "P11–F12": 1.58, "P11–F13": 1.58, "Ru1–P15": 2.26, "F14–P15": 1.59, "P15–F16": 1.56, "P15–F17": 1.59, "Ru1–P19": 2.3, "F18–P19": 1.59, "P19–F20": 1.57, "P19–F21": 1.58}, "bader_charge_e": -0.31, "bader_charges_e": {"Ru1": 0.09, "F2": -0.79, "P3": 2.35, "F4": -0.81, "F5": -0.79, "F6": -0.78, "P7": 1.95, "F8": -0.79, "F9": -0.78, "F10": -0.77, "P11": 2.45, "F12": -0.78, "F13": -0.78, "F14": -0.78, "P15": 2.35, "F16": -0.78, "F17": -0.81, "F18": -0.79, "P19": 2.35, "F20": -0.79, "F21": -0.81}, "work_function_eV": {"the_layer_alone": 5.57, "with_it": 5.28}, "wavenumbers_cm-1": "130i 23 25 33 37 40 52 53 56 65 67 79 84 88 95 97 105 109 116 120 120 148 171 178 181 190 195 196 202 210 218 252 274 286 326 331 333 338 345 364 374 379 412 451 469 479 490 499 591 648 662 758 772 778 780 781 804 822 832 835 844 856 867", "to_the_nearest_spectators_Å": ["P19–N(l) 3.01", "P15–N(l) 3.15", "F9–N(l) 3.59"], "structure_Å": "Ru1 0.00 0.00 2.85; F2 -1.50 2.96 3.40; P3 -0.13 2.20 3.35; F4 0.72 3.31 2.60; F5 0.36 2.59 4.81; F6 0.26 -2.62 4.01; P7 0.17 -2.42 2.37; F8 -1.08 -3.49 2.37; F9 1.44 -3.49 2.29; F10 -0.18 -1.50 6.71; P11 -0.03 -0.16 5.90; F12 1.11 0.51 6.77; F13 -1.26 0.63 6.49; F14 -2.33 -1.25 4.65; P15 -2.17 -0.40 3.32; F16 -3.19 0.73 3.68; F17 -3.14 -1.33 2.46; F18 2.48 -0.88 4.70; P19 2.24 -0.08 3.35; F20 3.03 1.21 3.76; F21 3.37 -0.85 2.55; Ru(s) 0.15 -1.48 0.23; Ru(s) -1.14 0.85 0.06; N(l) 2.87 1.69 1.00; N(l) -2.61 1.69 1.01; N(l) 4.24 -5.33 1.00"}}, "notes": ["Some of the clean face's values are from a cell of another width.", "On the clean face, the saddle's mode hardly changes the reacting Ru–P distance, so it's mainly another motion, such as a turn, a slide or an approach to the slab.", "Past the top further bonds part, to give Ru(PF3)3* + 2 PF3*, so the path doesn't end at the equation's products.", "In RPBE the reactant lies above the free molecule at this structure, so barriers and rates from that state mean little there."], "doubts": ["Some of these results are doubtful; see the notes after them."], "notes_on_the_results": {"doubts": ["In rev-vdW-DF2 2 of 5 starts of Ru(PF3)4* didn't stay as they were. The lowest of those became Ru(PF3)3* + PF3*, 0.98 eV below the given state, which may be short-lived.", "In rev-vdW-DF2 4 of 5 starts of Ru(PF3)4* on the clean face didn't stay as they were. The lowest of those became Ru(PF2)2(PF3)2* + 2 F*, 1.33 eV below the given state, which may be short-lived."]}, "run_times": ["a search for a fragment's layers with the learned potential PET-MAD (131 atoms): 2,166 s on 16 vCPUs (AMD EPYC).", "anneals by molecular dynamics, and relaxations with a learned potential, and not DFT (106 atoms): 131 s on one shared H100.", "relaxations with a learned potential, and not DFT (106 atoms): 1 s on one shared H100.", "rev-vdW-DF2 relaxation of a slab in our DFT code, 4 runs (106 atoms): 86 to 208 s each on 16 vCPUs (AMD EPYC, Intel Xeon).", "rev-vdW-DF2 single point on a slab in our DFT code, with a search for lower electronic states, 3 runs (106 atoms): 66 to 1,703 s each on 16 vCPUs (AMD EPYC, Intel Xeon).", "a search for a fragment's poses with the learned potential PET-MAD (121 atoms): 1,424 s on 16 vCPUs (AMD EPYC).", "a search for a step's saddles with the learned potential PET-MAD, 2 runs (121 to 127 atoms): 2,306 to 3,922 s each on 16 vCPUs (AMD EPYC).", "a search for a fragment's poses among spectators with the learned potential PET-MAD (127 atoms): 437 s on 16 vCPUs (AMD EPYC).", "rev-vdW-DF2 search for a saddle and its ends in our DFT code, with the learned potential PET-MAD choosing the steps (127 atoms): 11,215 s on 16 vCPUs (Intel Xeon).", "r²SCAN+rVV10 single point on a slab in our DFT code, with a search for lower electronic states, 2 runs (106 to 127 atoms): 364 to 714 s each on 16 vCPUs (AMD EPYC, Intel Xeon).", "optB88-vdW single point on a slab in our DFT code, with a search for lower electronic states, 2 runs (106 to 127 atoms): 105 to 271 s each on 16 vCPUs (AMD EPYC, Intel Xeon).", "RPBE single point on a slab in our DFT code, with a search for lower electronic states, 2 runs (106 to 127 atoms): 99 to 115 s each on 16 vCPUs (AMD EPYC).", "a run of our DFT code that needed more memory (127 atoms): 449 s on 16 vCPUs (AMD EPYC).", "rev-vdW-DF2 single point on a slab in our DFT code, with a search for lower electronic states (127 atoms): 986 s on 32 vCPUs (Intel Xeon).", "rev-vdW-DF2 force constants of an adsorbate by finite differences in our DFT code, 4 runs (127 atoms): 1,191 to 3,119 s each on 16 vCPUs (AMD EPYC, Intel Xeon)."]}